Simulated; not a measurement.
{"formula": "Cs2NaErF6", "space_group": "Fm-3m", "property": "band gap under pressure", "method": {"name": "r²SCAN, from cells of slightly less and more volume with the shape and atoms relaxed, at 0 K", "program": "our DFT code", "known_error": "In our tests of r²SCAN on nine mostly stiff crystals without moments, the gap's dE/d ln V was on average 1.0 eV from the measured one and its dE/dP 7 meV per GPa, though a soft crystal's error per GPa can be many times that; none of those tests used our PAW files with 4f in the core."}, "notes": ["With 4f held in the core, the band edges are those of the other electrons, and the real crystal may have a 4f level between them.", "The remaining notes are on the crystal's structure and ground state.", "Er is calculated as trivalent, with its 4f electrons held in the core, so their moment and levels are left out. Its PAW file is pslibrary's, regenerated with an added f projector that was set by agreement with VASP.", "The gap in r²SCAN is usually too narrow, but the 4f levels that are left out, above all Pr's and Tb's, can really lie inside a wide gap, and make the real one narrower still."], "values": {"gap_slope_with_pressure_meV_per_GPa": 165, "gap_slope_with_log_volume_eV": -6.43, "least_direct_gap_slope_with_log_volume_eV": -6.55, "hydrostatic_bulk_modulus_GPa": 38.8}, "structure": {"cell": {"a": 8.986}, "sites": [["Cs", "8c", 0.25, 0.25, 0.25], ["Na", "4a", 0, 0, 0], ["Er", "4b", 0.5, 0.5, 0.5], ["F", "24e", 0.2608, 0, 0]], "relaxed_in": "r²SCAN", "starting_structure": "a calculated one from the Materials Project"}, "ground_state": {"method": "r²SCAN", "program": "our DFT code", "energy_above_hull_meV_per_atom": 0, "band_gap_eV": 8.1, "magnetic_order_without_4f_moments": "none"}, "notes_on_the_results": {"notes": ["With 2% less and more volume (steps of 0.02 in ln V), and the shape and atoms relaxed, the pressure changes by +0.82 and −0.73 GPa, which is a bulk modulus of 38.8 GPa.", "The r²SCAN gap changes by +128 meV when squeezed and by −129 meV when stretched, so dE/d ln V is −6.43 eV and dE/dP is 165.5 meV per GPa.", "The least direct gap changes by +132 meV when squeezed and by −129 meV when stretched, so its dE/d ln V is −6.55 eV and its dE/dP is 168.6 meV per GPa."]}, "run_times": {"this_property": ["Our DFT code, r²SCAN relaxation in a fixed cell, 3 runs (10 atoms, 6×6×6 k-mesh): from 9 s (2 steps) to 13 s (3 steps) on 4 vCPUs (AMD EPYC), summing to 34 s.", "Our DFT code, r²SCAN single point with band energies, 3 runs (10 atoms, 4×4×4 k-mesh): from 6 s (bands at 22 k-points) to 11 s (bands at 23 k-points) on 4 vCPUs (AMD EPYC), summing to 23 s.", "Together these used 3.8 vCPU-minutes."]}}